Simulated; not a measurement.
{"formula": "LaPt", "space_group": "Pnma", "property": "Bader charges", "method": {"name": "r²SCAN, with Bader's analysis of the density", "program": "our DFT code", "known_error": "In our tests on over 100 crystals, our DFT code's and VASP's mean charges of an element differed by 0.01 e in the median, and by about 0.3 e at most, in perchlorates, where our DFT code's match a calculation with all the electrons."}, "notes": ["A Bader charge is not an oxidation state: in a salt it's usually smaller, and in an alloy it also counts how the atoms share the space.", "Our own script averages the atoms' charges, and gives any maximum of the density on a bond between two like atoms of a non-metal or metalloid to those atoms.", "Electrons between the atoms, as in an electride, count as an atom's unless the density has a maximum there.", "The values leave out spin–orbit coupling."], "values": {"mean_charges_e": {"La": 1.5, "Pt": -1.5}, "mean_basin_volumes_Å3": {"La": 21.9, "Pt": 28.7}}, "structure": {"cell": {"a": 7.537, "b": 4.615, "c": 5.81}, "sites": [["La", "4c", 0.184, 0.25, 0.1453], ["Pt", "4c", 0.0472, 0.25, 0.6598]], "relaxed_in": "r²SCAN", "starting_structure": "a calculated one from the Alexandria database"}, "ground_state": {"method": "r²SCAN", "program": "our DFT code", "energy_above_hull_meV_per_atom": 0, "magnetic_order": "none"}, "run_times": {"this_property": ["Our DFT code, r²SCAN single point with Bader charges (8 atoms, 480 k-points): 38 s on 4 vCPUs (AMD EPYC)."]}}